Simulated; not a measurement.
{"formula": "Sr2InRhO6", "space_group": "P2_1/c", "property": "orbital make-up of the electronic states", "method": {"name": "r²SCAN, with Löwdin's projections of the states", "program": "our DFT code", "known_error": "In our tests on 61 crystals, our DFT code and VASP agreed within 0.05 eV on a centre and 1 point on a share nine times in ten, but another choice of orbitals often changes a share by 10 to 60% of itself, and typically moves a centre by 0.1 eV, or by 0.3 for an early metal's d and 0.7 for a metal's p."}, "notes": ["Our DFT code projects the states on free atoms' orbitals, made orthogonal by Löwdin's method, and our own script averages over energy, so counts and shares are approximate.", "A shell's centre is the mean energy of the middle 80% of its filled states, over all its element's atoms, and its marks are the means around their 10% and 90% points. Its count includes its share of the bonds, so a formally empty shell has one too.", "What a shell has below the lowest energy that is counted, as in the 2s bands of N, O and F, is left out, so its count can be short.", "Energies are from the valence-band top, and states are counted down to −12 eV, or −17 for In 5s. A shell may have gaps between its marks, so its centre is a mean and needn't be a level. Weight in a distant band can pull a mark far out, and the centre too.", "The shares of the highest filled and the lowest empty state are means over any states that are degenerate with them. Those within 0.3 eV can differ, since a flatter band nearby can outweigh that state.", "The rest of the states lies in shells that aren't named, such as most elements' outer s, or in no orbital, as between the atoms. Most metals' empty p shells aren't projected on, so their neighbours' counts and shares take in part of that weight.", "The empty d shell of Sr is projected on for the shares, and not for the counts.", "The d shell of Sr is wide enough to take in part of the neighbours' states, so its weight in the filled states can be too high.", "These states are calculated without spin–orbit coupling, which would split In 5p.", "The remaining notes are on the crystal's structure and ground state.", "r²SCAN can choose the wrong magnetic order, or give one to a crystal that really has none."], "caution": "The crystal's structure or ground state is in some doubt; see the notes after the results.", "values": {"filled_shells": {"In 5s": {"electrons_per_atom": 0.5, "centre_eV": -6.21, "lower_mark_eV": -7.3, "upper_mark_eV": -2.9}, "In 5p": {"electrons_per_atom": 0.7, "centre_eV": -4.12, "lower_mark_eV": -6.1, "upper_mark_eV": -1.7}, "Rh 4d": {"electrons_per_atom": 6.6, "centre_eV": -4.28, "lower_mark_eV": -6.3, "upper_mark_eV": -0.5}, "O 2p": {"electrons_per_atom": 5.0, "centre_eV": -2.67, "lower_mark_eV": -5.5, "upper_mark_eV": -1.1}}, "shares_within_0.3_eV_of_the_valence_band_top_percent": {"O 2p": 48, "Rh 4d": 45, "Sr 4d": 3, "In 5p": 1, "the rest": 3}, "shares_within_0.3_eV_of_the_conduction_band_bottom_percent": {"Rh 4d": 51, "O 2p": 43, "Sr 4d": 3, "In 5p": 1, "the rest": 3}, "shares_of_the_highest_filled_state_percent": {"O 2p": 51, "Rh 4d": 44, "Sr 4d": 2, "the rest": 3}, "shares_of_the_lowest_empty_state_percent": {"Rh 4d": 54, "O 2p": 37, "In 5p": 2, "Sr 4d": 2, "the rest": 4}}, "structure": {"cell": {"a": 5.674, "b": 5.7, "c": 9.81, "beta": 124.75}, "sites": [["Sr", "4e", 0.2566, 0.0327, 0.751], ["In", "2a", 0, 0, 0], ["Rh", "2d", 0.5, 0, 0.5], ["O", "4e", 0.1887, 0.0186, 0.2592], ["O", "4e", 0.2673, 0.702, 0.0336], ["O", "4e", 0.3356, 0.2235, 0.0413]], "relaxed_in": "r²SCAN", "starting_structure": "a calculated one from the Alexandria database"}, "ground_state": {"method": "r²SCAN", "program": "our DFT code", "energy_above_hull_meV_per_atom": 0, "magnetic_order": "antiferromagnetic", "kind_of_order_is_decided_in_this_method": false}, "notes_on_the_results": {"notes": ["The remaining notes are on the crystal's structure and ground state.", "The magnetic order is undecided, since the lowest states are too close to rank with confidence.", "Without a U, the gap in r²SCAN of a compound with moments on an open d shell can be several times too narrow.", "The ground state leaves out spin–orbit coupling, which is strong on Rh, and can change or remove the moments, and with them the order and any gap."]}, "run_times": {"this_property": ["Our DFT code, r²SCAN single point with density of states, 2 runs (40 atoms, 4×4×4 k-mesh, 7×7×7 k-mesh for the density of states, spin-polarised): 3.8 to 4.0 min each on 16 vCPUs (AMD EPYC).", "Of these, the runs added for the analysis of the shells (methods run: r²SCAN) used 61 vCPU-minutes.", "Of these, the runs added for the analysis of the band edges (methods run: r²SCAN) used 64 vCPU-minutes.", "A calculation may also rest on runs that weren't added for it."]}}